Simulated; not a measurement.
{"formula": "CsRb2GaAs2", "space_group": "Ibam", "property": "effective masses", "method": {"name": "r²SCAN+rVV10 without spin–orbit coupling or phonons, as the bare bands' conductivity masses, averaged over each edge's carriers at 300 K", "program": "The DFT code and BoltzTraP2 26.3.1", "known_error": "In our tests against HSE06 with spin–orbit coupling, r²SCAN's mean masses were 8% off for the electrons of 12 semiconductors and 13% off for the holes of nine, which were mostly too light."}, "notes": ["A carrier's mass is the harmonic mean over directions.", "The distance to the next band is the least at one k-point, among the states within 0.1 eV of the edge."], "caution": "The crystal's structure or ground state is in some doubt; see the notes after the results.", "values": {"electron_mass_mₑ": 0.19, "electron_masses_by_direction_mₑ": {"along a": 0.18, "along b": 0.19, "along c": 0.2}, "electron_density_of_states_mass_mₑ": 0.18, "effective_density_of_conduction_states_at_300_K_per_cm3": 1.9e+18, "conduction_bottom_at": "Γ", "distance_to_the_next_conduction_band_eV": 1.21, "hole_mass_mₑ": 1.6, "hole_masses_by_direction_mₑ": {"along a": 1.1, "along c": 1.4, "along b": 4.5}, "hole_density_of_states_mass_mₑ": 2.2, "effective_density_of_valence_states_at_300_K_per_cm3": 8.4e+19, "valence_top_at": "Γ", "distance_to_the_next_valence_band_eV": 0.03}, "structure": {"cell": {"a": 8.53, "b": 14.317, "c": 6.928}, "sites": [["Cs", "4a", 0, 0, 0.25], ["Rb", "8j", 0.1997, 0.3242, 0], ["Ga", "4b", 0.5, 0, 0.25], ["As", "8j", 0.1642, 0.5888, 0]], "relaxed_in": "r²SCAN+rVV10", "starting_structure": "a calculated one from the Alexandria database"}, "ground_state": {"method": "r²SCAN+rVV10", "program": "dft", "energy_above_hull_meV_per_atom": 39, "magnetic_order": "none"}, "notes_on_the_results": {"notes": ["The remaining notes are on the crystal's structure and ground state.", "At its size, the gap in r²SCAN+rVV10 is typically 20 to 40% too narrow, by our tests, and can be under half the real one."]}, "run_times": {"this_property": ["r²SCAN+rVV10 single point with band energies, 6 runs (12 atoms, 72 k-points): from 7 s (bands at 30 k-points) to 34 s (bands at 320 k-points) on 16 vCPUs, summing to 1.8 min.", "r²SCAN+rVV10 single point with band energies (12 atoms, 72 k-points, bands at 1 k-point): 11 s on 4 vCPUs (Intel Xeon).", "BoltzTraP2, band interpolation and Boltzmann transport (12 atoms, 5 bands, 549 irreducible k-points): 9 s on 4 vCPUs (AMD EPYC).", "Together these used 30 vCPU-minutes."]}}